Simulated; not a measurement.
{"formula": "Na3SbO3", "space_group": "I-43m", "property": "surface energy and band edges", "of": {"face": "(1 0 0)", "termination": "Na, with 2 Na at 0.18 Å beneath it as cut"}, "method": {"name": "r²SCAN on a slab, with HSE06 for the band edges that are marked so", "program": "dft", "known_error": "In our tests on ten faces, ionisation energies were on average 0.4 eV off in HSE06 and 0.8 in r²SCAN, and up to 1.1 and 1.7 too low (MgO), and seven faces' affinities 0.3 and 0.4 eV off on average, and up to 0.9 and 1.2; the surface energy is untested."}, "notes": ["The band edges are the crystal's own, and leave out the face's states in the gap.", "The cut breaks 13.4 Na–O (2.38 to 2.43 Å) bonds per nm², for the two new faces together.", "The slab is bare and stoichiometric. A learned potential (PET-OMat) chose its cut and starting positions, from which r²SCAN relaxed it, with its middle held. A reconstruction may have been missed.", "The values leave out spin–orbit coupling.", "The remaining notes are on the crystal's structure and ground state.", "The gap in r²SCAN is typically 20 to 30% too narrow, by our tests."], "caution": "Some of these results are doubtful; see the notes after them.", "structure": {"cell": {"a": 9.465}, "sites": [["Na", "24g", 0.1216, 0.1216, 0.3972], ["Sb", "8c", 0.3547, 0.3547, 0.3547], ["O", "24g", 0.1304, 0.1304, 0.6486]], "relaxed_in": "r²SCAN", "starting_structure": "a calculated one from the Materials Project", "slab": {"atoms": 140, "thickness_A": 23.7, "surface_cell": {"a": 9.47, "b": 9.47, "gamma": 90.0}}}, "values": {"surface_energy_J_per_m2": 0.29, "ionisation_energy_eV": 4.25, "electron_affinity_eV": 0.84, "ionisation_energy_hse06_eV": 4.67, "electron_affinity_hse06_eV": 0.58, "gap_at_face_eV": 3.19, "empty_surface_states_below_conduction_bottom_eV": 0.22, "tensile_surface_stress_averaged_over_directions_N_per_m": 0.4, "outer_atoms_move_out_from_slab_middle_A": {"Na": -0.05}}, "ground_state": {"method": "r²SCAN", "program": "dft", "energy_above_hull_meV_per_atom": 0, "magnetic_order": "none"}, "notes_on_the_results": {"notes": ["The lowest of the face's empty states lies only 1.06 eV under the vacuum level, and so may reach well outside the face."]}, "run_times": {"this_property": ["The learned potential PET-OMat, first guess at the structure, which DFT may not use (28 atoms): 7 s on 4 vCPUs (AMD EPYC).", "The learned potential PET-OMat, screening and relaxations of candidate slabs, 4 runs: from 2.4 min (at most 128 atoms, 1 face) to 6.0 min (at most 128 atoms, 5 faces) on 16 vCPUs, summing to 15 min.", "r²SCAN relaxation in a fixed cell, 6 runs (4 k-points, cell with vacuum): from 29 s (84 atoms, 4 steps) to 3.3 min (168 atoms, 5 steps) on 16 vCPUs (Intel Xeon), summing to 7.8 min.", "r²SCAN single point, 11 runs (cell with vacuum): from 11 s (56 atoms, 4 k-points) to 4.5 min (168 atoms, 6 k-points) on 16 vCPUs (Intel Xeon), summing to 14 min.", "r²SCAN single point, 3 runs (28 atoms): from 21 s to 67 s (both of those: 54 k-points) on 4 vCPUs (Intel Xeon), summing to 2.0 min.", "r²SCAN single point with band energies, 3 runs (cell with vacuum): from 87 s (140 atoms, 9 k-points, bands at 8 k-points) to 11 min (168 atoms, 6 k-points, bands at 14 k-points) on 16 vCPUs (Intel Xeon), summing to 15 min.", "r²SCAN single point with band energies (28 atoms, 3×3×3 k-mesh, bands at 1 k-point): 13 s on 4 vCPUs (Intel Xeon).", "HSE06 single point with band energies (28 atoms, 3×3×3 k-mesh, bands at 2 k-points): 74 s on 16 vCPUs (Intel Xeon).", "HSE06 single point, 3 runs (cell with vacuum): from 68 s (56 atoms, 4 k-points) to 3.9 min (112 atoms, 2 k-points) on 16 vCPUs (Intel Xeon), summing to 8.5 min.", "Together these used 17 vCPU-hours.", "These runs were for 3 cuts of its faces together."]}}